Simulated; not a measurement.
{"material": "P6₃/mmc TiSe(10-10) on Fm-3m MgO(100)", "family": "metals on semiconductors and insulators", "design": {"substrate": "MgO", "film": "TiSe", "fit": 1}, "method": "One abrupt interface between two stoichiometric slabs in vacuum, at 0 K, with the film strained to the substrate. Indices are on the axes of each space group's standard setting. Each crystal was relaxed beforehand in r²SCAN+rVV10 in VASP. The learned potential PET-MAD ranked its faces and endings, and with D3 chose the arrangement, and but for magnetic metals and some other magnets set the film's thinning and inner displacements and each slab's far face, which DFT holds as they are. r²SCAN+rVV10 in our DFT code (PAW, 480 eV, dipole correction) relaxed up to 6 Å on each side of the interface, and the same atoms of each slab alone, for up to three pairs of endings. The values are those of the pair with the highest work of separation less the cost of its two cuts, which is the potential's less what the bare slabs gain in DFT. Band edges are those of the unstrained bulk crystals in HSE06, plus any spin–orbit shift from r²SCAN in VASP, lined up by the atoms' potentials in each slab's middle, and followed to the interface along any field there.", "check_against_measurements": {"summary": "The barriers were compared with published measurements on 249 pairs, whatever face was measured and with a pair's two barriers related by its measured gap, and were 0.45 eV off for electrons and 0.53 for holes (root mean square), with the largest misses on wide gaps. Their differences between two substrates under one metal beat predicting none, though for electrons only narrowly without the gaps of over 5 eV, but those between two metals on one substrate didn't: they were 0.44 eV off against 0.38, though 70% of those measured at 0.2 eV or more had the right sign. The works were compared with those of 62 pairs, mostly from liquid drops on ceramics or glass and then raised by 28% (the median by which the solid metals' calculated surface energies exceed their liquids' measured surface tensions), and were 0.76 J/m² too high on average, most of all on nitrides, SiC and diamond, and their differences were worse than predicting none (1.04 against 0.54 J/m²). The dipole is unchecked. Where two metals' barriers were calculated to differ by 0.65 eV or more, the measured difference was typically a third of that, so a ranking of metals is the calculation's, and may not hold in real contacts. The 25 electron barriers that were calculated at 0.6 eV or less, with 1.5 eV or more for holes, were 0.5 eV too low on average. About a fifth of the library was added after this comparison: most of its magnets, ordered alloys and semimetals, every crystal of over 24 atoms, and those with Pr, Nd or a noble gas. Eleven electron barriers with those metals, seven of them Cr's, were then 0.77 eV off, or 0.43 without Cr on BN, which was 2.2 eV too low. Three more were stopped unfinished.", "properties": {"electron barrier": {"bar": "missed, with an error in a change of substrate of 0.63 eV, against a bar of 0.40 and 1.31 for predicting no change", "least_change_taken_as_resolved": "0.65 eV"}, "hole barrier": {"bar": "missed, with an error in a change of substrate of 0.80 eV, against a bar of 0.40 and 1.71 for predicting no change", "least_change_taken_as_resolved": "0.8 eV"}}, "failed": {"a barrier's change between two metals on one substrate": "an error of 0.44 eV, against a bar of 0.40 and 0.38 for predicting no change", "work of separation": "an error in a change of 1.04 J/m², against a bar of 0.45 and 0.54 for predicting no change"}}, "known_limit": "Against measurements of liquid metals on crystals with a gap, this method's works of separation did worse than predicting no change. They are those of ideal, clean faces, and can be many times the measured ones, above all on diamond, SiC and nitrides. Our DFT code often warns that a k-mesh, which is shifted off Γ, lacks the crystal's symmetry. For 107 bulk crystals with that warning, the HSE06 gaps were within 0.1 eV of VASP's. Its effect on the slabs is untested.", "warnings": ["Nothing tests how far the two crystals would react in time, or whether this interface could be grown. Other faces, endings or oxygen contents can give very different values."], "caution": "Some of these results are doubtful; see the notes after them.", "substrate": {"formula": "MgO", "space_group": "Fm-3m", "lattice_lengths_A": [4.185, 4.185, 4.185], "face": "(100)", "cells_in_the_ending": 1, "outer_planes_before_relaxing": "MgO, MgO at 2.1 Å", "on_the_relaxed_bare_face": "each element's outermost atom lies at a depth of 0.0 Å for O and 0.0 Å for Mg", "hse06_gap_eV": 6.69, "r2scan_rvv10_gap_without_spin_orbit_coupling_eV": 5.78, "spin_orbit_coupling_included": false, "bare_ionisation_energy_eV": 6.3, "bare_electron_affinity_eV": -0.39}, "film": {"formula": "TiSe", "space_group": "P6_3/mmc", "lattice_lengths_A": [3.415, 3.415, 6.753], "face": "(10-10)", "cells_in_the_ending": 1, "outer_planes_before_relaxing": "Se, Ti₂ at 1.0 Å, Se at 2.0 Å, Se at 3.0 Å", "on_the_relaxed_bare_face": "each element's outermost atom lies at a depth of 0.0 Å for Se and 1.3 Å for Ti", "note": "The lattice lengths are the unstrained crystal's, and the bare levels the strained film's.", "bare_work_function_eV": 4.0}, "fit": "2 cells of TiSe(10-10) on 5 of MgO(100), with [1-210] along [01-3], in 43.8 Å² and 122 atoms; the film is strained by −2.0% and −3.1% in the plane and +2.1% along its normal", "values": {"electron_barrier_eV": 4.48, "hole_barrier_eV": 2.22, "work_of_separation_J_per_m2": 0.38, "shortest_distance_across_A": 2.96, "interface_dipole_eV": -0.08}, "standard_errors": {}, "definitions": {"electron_barrier_eV": "The substrate's conduction edge less the Fermi level.", "hole_barrier_eV": "The Fermi level less the substrate's valence edge.", "work_of_separation_J_per_m2": "The energy to part the interface into two relaxed slabs, with the film still strained.", "shortest_distance_across_A": "The shortest distance between an atom of the substrate and one of the film.", "interface_dipole_eV": "How far joining raises the film's levels against the substrate's, from where a common vacuum level puts them."}, "search": ["the learned potential PET-MAD, with D3's dispersion, relaxed 32 placings, and has a work of separation of 0.52 J/m² for this one", "MgO ends, before relaxing and in one cell of its face, in MgO, MgO at 2.1 Å", "TiSe ends, before relaxing and in one cell of its face, in Se, Ti₂ at 1.0 Å, Se at 2.0 Å, Se at 3.0 Å"], "other_endings": [], "bonding": "shortest distance across 2.96 Å (Se–Mg, the film's atom first); contacts within 1.17 times their covalent radii and 0.7 Å of both atoms' shortest: Se–Mg 4.6 per nm² at 2.96–3.02 Å", "structure": {"cell_A": [[2.959, 5.918, 0.0], [-5.918, 2.959, 0.0], [0.0, 0.0, 44.8]], "symbols": "Mg O Mg O Mg O Mg O Mg O Mg O Mg O Mg O Mg O Mg O Mg O Mg O Mg O Mg O Mg O Mg O Mg O Mg O Mg O Mg O Mg O Mg O Mg O Mg O Mg O Mg O Mg O Mg O Mg O Mg O Mg O Mg O Mg O Mg O Mg O Mg O Mg O Mg O Mg O Mg O Mg O Mg O Mg O Mg O Mg O Se Ti Ti Se Se Ti Ti Se Se Ti Ti Se Se Ti Ti Se Se Ti Ti Se Se Ti Ti Se Se Ti Ti Se Se Ti Ti Se", "substrate_atoms": 90, "positions_from_the_learned_potential_A": [[-2.96, 2.96, 6.94], [-1.48, 4.44, 6.92], [-1.48, 4.44, 9.02], [-2.96, 2.96, 9.04], [-0.0, 5.92, 11.12], [-1.48, 4.44, 11.14], [-1.48, 4.44, 13.22], [-2.96, 5.92, 13.22], [-2.96, 2.96, 15.31], [-1.48, 4.44, 15.31], [-1.48, 4.44, 17.4], [-0.0, 2.96, 17.4], [-2.96, 2.96, 19.51], [-1.48, 4.44, 19.48], [-1.48, 4.44, 21.6], [-2.96, 2.96, 21.57], [-2.95, 2.96, 23.74], [-1.48, 4.44, 23.63], [-2.96, 5.92, 6.94], [-1.48, 7.4, 6.92], [-1.48, 7.4, 9.02], [-2.96, 5.92, 9.04], [-2.96, 2.96, 11.12], [-1.48, 7.4, 11.14], [-1.48, 7.4, 13.22], [-2.96, 8.88, 13.22], [-2.96, 5.92, 15.31], [-1.48, 7.4, 15.31], [-1.48, 7.4, 17.4], [-0.0, 5.92, 17.4], [-2.96, 5.92, 19.51], [-1.48, 7.4, 19.48], [-1.47, 7.4, 21.61], [-2.96, 5.92, 21.57], [-2.95, 5.92, 23.68], [-1.49, 7.42, 23.66], [2.96, 5.92, 6.94], [-4.44, 4.44, 6.92], [-4.44, 4.44, 9.02], [2.96, 5.92, 9.04], [-2.96, 5.92, 11.12], [-4.44, 4.44, 11.14], [-4.44, 4.44, 13.22], [0.0, 2.96, 13.22], [0.0, 0.0, 15.31], [-4.44, 4.44, 15.31], [-4.44, 4.44, 17.4], [-2.96, 2.96, 17.4], [-5.92, 2.96, 19.51], [-4.44, 4.44, 19.48], [-4.43, 4.44, 21.61], [-5.92, 2.96, 21.57], [-5.92, 2.96, 23.68], [-4.44, 4.45, 23.69], [-0.0, 2.96, 6.94], [1.48, 4.44, 6.92], [1.48, 4.44, 9.02], [-0.0, 2.96, 9.04], [2.96, 5.92, 11.12], [1.48, 4.44, 11.14], [1.48, 4.44, 13.22], [0.0, 5.92, 13.22], [0.0, 2.96, 15.31], [1.48, 4.44, 15.31], [1.48, 4.44, 17.4], [-2.96, 5.92, 17.4], [0.0, 2.96, 19.51], [1.48, 4.44, 19.48], [1.48, 4.44, 21.61], [0.01, 2.96, 21.57], [-0.0, 2.96, 23.68], [1.49, 4.43, 23.7], [-0.0, 5.92, 6.94], [-1.48, 1.48, 6.92], [-1.48, 1.48, 9.02], [-0.0, 5.92, 9.04], [-0.0, 2.96, 11.12], [-1.48, 1.48, 11.14], [-1.48, 1.48, 13.22], [-2.96, 2.96, 13.22], [0.0, 5.92, 15.31], [-1.48, 1.48, 15.31], [-1.48, 1.48, 17.4], [2.96, 5.92, 17.4], [0.0, 5.92, 19.51], [-1.48, 1.48, 19.48], [-1.49, 1.48, 21.61], [0.0, 5.92, 21.57], [-0.01, 5.92, 23.74], [-1.47, 1.46, 23.67], [2.84, 5.92, 37.88], [0.8, 5.09, 36.54], [-2.51, 6.75, 36.53], [-1.6, 4.44, 35.85], [2.1, 4.43, 34.59], [-0.16, 3.71, 33.74], [-3.04, 5.15, 33.74], [-0.86, 5.91, 32.68], [2.84, 5.91, 31.72], [0.66, 5.15, 30.65], [-2.38, 6.68, 30.64], [-1.61, 4.43, 29.8], [2.09, 4.44, 28.54], [1.23, 6.74, 27.88], [-1.46, 8.04, 27.88], [-0.82, 5.9, 26.56], [1.36, 2.96, 37.88], [-0.68, 2.13, 36.54], [-3.99, 3.79, 36.53], [-0.12, 7.4, 35.85], [0.62, 1.47, 34.59], [1.32, 6.67, 33.74], [-1.56, 8.11, 33.74], [-2.34, 2.95, 32.68], [1.36, 2.95, 31.72], [-0.81, 2.19, 30.64], [-3.86, 3.7, 30.65], [-0.12, 7.39, 29.79], [0.64, 1.47, 28.54], [-0.27, 3.76, 27.89], [-2.92, 5.12, 27.87], [-2.37, 2.97, 26.56]], "relaxed_positions_A": [[-2.96, 2.96, 6.94], [-1.48, 4.44, 6.92], [-1.48, 4.44, 9.02], [-2.96, 2.96, 9.04], [-0.0, 5.92, 11.12], [-1.48, 4.44, 11.14], [-1.48, 4.44, 13.22], [-2.96, 5.92, 13.22], [-2.96, 2.96, 15.31], [-1.48, 4.44, 15.31], [-1.48, 4.44, 17.4], [0.0, 2.96, 17.4], [-2.96, 2.96, 19.5], [-1.48, 4.44, 19.5], [-1.48, 4.44, 21.6], [-2.96, 2.96, 21.6], [-2.96, 2.96, 23.71], [-1.48, 4.44, 23.69], [-2.96, 5.92, 6.94], [-1.48, 7.4, 6.92], [-1.48, 7.4, 9.02], [-2.96, 5.92, 9.04], [-2.96, 2.96, 11.12], [-1.48, 7.4, 11.14], [-1.48, 7.4, 13.22], [-2.96, 8.88, 13.22], [-2.96, 5.92, 15.31], [-1.48, 7.4, 15.31], [-1.48, 7.4, 17.4], [0.0, 5.92, 17.4], [-2.96, 5.92, 19.5], [-1.48, 7.4, 19.5], [-1.47, 7.4, 21.61], [-2.96, 5.92, 21.6], [-2.95, 5.92, 23.68], [-1.49, 7.41, 23.72], [2.96, 5.92, 6.94], [-4.44, 4.44, 6.92], [-4.44, 4.44, 9.02], [2.96, 5.92, 9.04], [-2.96, 5.92, 11.12], [-4.44, 4.44, 11.14], [-4.44, 4.44, 13.22], [0.0, 2.96, 13.22], [0.0, 0.0, 15.31], [-4.44, 4.44, 15.31], [-4.44, 4.44, 17.4], [-2.96, 2.96, 17.4], [-5.92, 2.96, 19.5], [-4.44, 4.44, 19.5], [-4.44, 4.44, 21.6], [-5.92, 2.96, 21.6], [-5.92, 2.96, 23.67], [-4.44, 4.45, 23.74], [-0.0, 2.96, 6.94], [1.48, 4.44, 6.92], [1.48, 4.44, 9.02], [-0.0, 2.96, 9.04], [2.96, 5.92, 11.12], [1.48, 4.44, 11.14], [1.48, 4.44, 13.22], [0.0, 5.92, 13.22], [0.0, 2.96, 15.31], [1.48, 4.44, 15.31], [1.48, 4.44, 17.4], [-2.96, 5.92, 17.4], [0.0, 2.96, 19.5], [1.48, 4.44, 19.5], [1.48, 4.44, 21.6], [0.0, 2.96, 21.6], [-0.0, 2.96, 23.67], [1.48, 4.43, 23.75], [-0.0, 5.92, 6.94], [-1.48, 1.48, 6.92], [-1.48, 1.48, 9.02], [-0.0, 5.92, 9.04], [-0.0, 2.96, 11.12], [-1.48, 1.48, 11.14], [-1.48, 1.48, 13.22], [-2.96, 2.96, 13.22], [0.0, 5.92, 15.31], [-1.48, 1.48, 15.31], [-1.48, 1.48, 17.4], [2.96, 5.92, 17.4], [0.0, 5.92, 19.5], [-1.48, 1.48, 19.5], [-1.48, 1.48, 21.61], [0.0, 5.92, 21.6], [-0.0, 5.92, 23.71], [-1.47, 1.47, 23.73], [2.84, 5.92, 38.01], [0.8, 5.09, 36.66], [-2.51, 6.75, 36.66], [-1.6, 4.44, 35.98], [2.09, 4.43, 34.72], [-0.16, 3.71, 33.87], [-3.04, 5.16, 33.86], [-0.86, 5.91, 32.8], [2.81, 5.92, 31.8], [0.61, 5.13, 30.8], [-2.39, 6.73, 30.58], [-1.63, 4.45, 29.83], [1.97, 4.51, 28.62], [1.34, 6.93, 27.85], [-1.58, 7.87, 27.9], [-0.7, 5.83, 26.64], [1.36, 2.96, 38.01], [-0.68, 2.13, 36.66], [-3.99, 3.79, 36.66], [-0.12, 7.4, 35.98], [0.61, 1.48, 34.72], [1.32, 6.67, 33.87], [-1.56, 8.12, 33.86], [-2.34, 2.96, 32.8], [1.38, 2.94, 31.8], [-0.78, 2.22, 30.59], [-3.86, 3.66, 30.79], [-0.09, 7.38, 29.82], [0.74, 1.42, 28.63], [-0.35, 3.56, 27.9], [-2.86, 5.33, 27.87], [-2.51, 3.05, 26.64]], "largest_force_eV_per_A": 0.07}, "notes_on_the_results": {"warnings": ["The calculated cell of TiSe differs in shape from its measured one by over 5%, so the fit and the strains may not be the real crystal's."]}, "run_times": ["structure search with the learned potential PET-MAD and D3 (122 atoms): 120 s on 16 vCPUs (AMD EPYC).", "r²SCAN+rVV10 potentials and edges of a bulk crystal in our DFT code (2 atoms): 6 s on 16 vCPUs (Intel Xeon).", "HSE06 band edges of a bulk crystal in our DFT code (2 atoms): 4 s on 16 vCPUs (AMD EPYC).", "r²SCAN+rVV10 relaxation of a slab in our DFT code, 3 runs (32 to 122 atoms): 56 to 762 s each on 16 vCPUs (AMD EPYC).", "r²SCAN+rVV10 single point of a slab in our DFT code, 3 runs (32 to 122 atoms): 44 to 259 s each on 16 vCPUs (AMD EPYC)."]}